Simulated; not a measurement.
{"formula": "InRuF6", "space_group": "R-3", "property": "infrared spectrum", "method": {"name": "r²SCAN, from the harmonic vibrations at Γ and the Born charges, with those charges from Berry phases, and with the electronic permittivity in HSE06", "program": "dft", "known_error": "In our tests of r²SCAN on 200 measured infrared and Raman lines of 41 crystals, half of the frequencies were within 1.6% and nine in ten within 7%, soft ones worst, but no intensity was compared with a measurement; none of those tests was on a magnet."}, "notes": ["In our tests HSE06's electronic permittivity was 5% below the measured one in MnO, and 7 to 25% below PBEsol+U's in four oxides.", "By symmetry, the optical modes are 3Ag + 3Eg, seen in Raman spectra alone; and 4Au + 4Eu, seen in infrared spectra alone.", "Only a few kinds of bond are examined in naming a mode's motion, so it may also stretch others.", "The lines are at their harmonic, transverse frequencies. Stability away from Γ wasn't calculated. Intensities are areas, averaged over directions and for a mole of the formula as it's written. A relative one has the largest as 100, and is null where symmetry forbids the line. Brackets give the direction of the field that is absorbed. Only the main shares of the kinetic energy are given.", "The remaining notes are on the crystal's structure and ground state.", "r²SCAN can choose the wrong magnetic order, or give one to a crystal that really has none."], "caution": "The crystal's structure or ground state is in some doubt; see the notes after the results.", "structure": {"cell": {"a": 5.125, "c": 14.162}, "sites": [["In", "3a", 0, 0, 0], ["Ru", "3b", 0, 0, 0.5], ["F", "18f", 0.0106, 0.3561, 0.2488]], "relaxed_in": "r²SCAN", "starting_structure": "a calculated one from the Alexandria database"}, "values": {"infrared_active_lines": 8, "strongest_line_cm-1": 515, "its_intensity_km_per_mol": 1120, "total_intensity_km_per_mol": 2222, "highest_polar_longitudinal_frequency_cm-1": 624, "lines": [{"frequency_cm-1": 136, "symmetry": "Eg", "relative_intensity": null, "raman_active": true, "kinetic_energy": "F 100%"}, {"frequency_cm-1": 154, "symmetry": "Eu (⊥ c)", "relative_intensity": 9, "raman_active": false, "kinetic_energy": "F 79%, In 20%"}, {"frequency_cm-1": 174, "symmetry": "Au (∥ c)", "relative_intensity": 11, "raman_active": false, "kinetic_energy": "F 53%, In 43%"}, {"frequency_cm-1": 198, "symmetry": "Eu (⊥ c)", "relative_intensity": 4, "raman_active": false, "kinetic_energy": "F 43%, In 30%, Ru 27%"}, {"frequency_cm-1": 222, "symmetry": "Au (∥ c)", "relative_intensity": 1, "raman_active": false, "kinetic_energy": "F 67%, Ru 31%"}, {"frequency_cm-1": 223, "symmetry": "Ag", "relative_intensity": null, "raman_active": true, "kinetic_energy": "F 100%"}, {"frequency_cm-1": 262, "symmetry": "Ag", "relative_intensity": null, "raman_active": true, "kinetic_energy": "F 100%"}, {"frequency_cm-1": 284, "symmetry": "Eg", "relative_intensity": null, "raman_active": true, "kinetic_energy": "F 100%"}, {"frequency_cm-1": 366, "symmetry": "Au (∥ c)", "relative_intensity": 0, "raman_active": false, "kinetic_energy": "F 63%, Ru 20%, In 17%"}, {"frequency_cm-1": 372, "symmetry": "Eu (⊥ c)", "relative_intensity": 12, "raman_active": false, "kinetic_energy": "F 61%, Ru 25%"}, {"frequency_cm-1": 385, "symmetry": "Eg", "relative_intensity": null, "raman_active": true, "kinetic_energy": "F 100%", "motion": "stretches Ru–F and In–F"}, {"frequency_cm-1": 507, "symmetry": "Au (∥ c)", "relative_intensity": 61, "raman_active": false, "kinetic_energy": "F 82%, Ru 16%", "motion": "stretches Ru–F and In–F"}, {"frequency_cm-1": 515, "symmetry": "Eu (⊥ c)", "relative_intensity": 100, "raman_active": false, "kinetic_energy": "F 82%, Ru 16%", "motion": "stretches Ru–F and In–F"}, {"frequency_cm-1": 594, "symmetry": "Ag", "relative_intensity": null, "raman_active": true, "kinetic_energy": "F 100%", "motion": "stretches Ru–F and In–F"}]}, "ground_state": {"method": "r²SCAN", "program": "dft", "energy_above_hull_meV_per_atom": 28, "magnetic_order": "ferromagnetic", "kind_of_order_is_decided_in_this_method": false}, "notes_on_the_results": {"notes": ["The Born charges, as means over directions and each element's atoms, are 3.57 for In, 3.05 for Ru and −1.10 for F. A line's dipole needn't follow from the mean Born charges, since their principal values run from −2.14 to −0.56 for F.", "The remaining notes are on the crystal's structure and ground state.", "The magnetic order is undecided, since the lowest states are too close to rank with confidence.", "Without a U, the gap in r²SCAN of a compound with moments on an open d shell can be several times too narrow.", "The ground state leaves out spin–orbit coupling, which is strong on Ru, and can change or remove the moments, and with them the order and any gap."]}, "run_times": {"this_property": ["r²SCAN finite-difference Γ-point phonons with their ground state (8 atoms, 6×6×6 k-mesh, spin-polarised): 2.5 min on 16 vCPUs (Intel Xeon).", "r²SCAN single point with Berry-phase polarisation, 9 runs (8 atoms, 8×8×8 k-mesh, spin-polarised): 5 to 63 s each on 16 vCPUs, summing to 6.2 min.", "HSE06 single point (8 atoms, 98 k-points, spin-polarised): 25 s on 16 vCPUs (Intel Xeon).", "HSE06 DFPT permittivity and Born charges with their ground state (8 atoms, 98 k-points, further k-points of its own for the field's response, spin-polarised): 2.9 min on 32 vCPUs (Intel Xeon).", "Together these used 4.0 vCPU-hours."]}}